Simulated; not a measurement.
{"formula": "Zn2SiO4", "space_group": "I-42d", "property": "point defect", "of": {"defect": "P on Si's site"}, "method": {"name": "DD-RSH-CAM supercell at one k-point, with the atoms held where r²SCAN left them after a search in PBEsol, and corrected for its size", "program": "VASP 6.6.1, with our DFT code for the band gap and the permittivities, and pydefect 0.10.1 for the correction", "known_error": "Seventeen donors' levels were 0.19 eV from measured ones on average, but the six deeper than 0.1 eV were 0.4 off and the worst 1.7."}, "notes": ["Charges from +1 to −1 were calculated, in a supercell of 56 atoms whose images lie 9.5 Å apart. There, at one mean-value k-point, away from Γ, VASP relaxed nine defect structures with PBEsol, and then, with r²SCAN, the best at each charge that the defect held. A relaxation stops, often at its first step in the second functional, once it is predicted to gain under 4 meV more in the first or 8 meV in the second, and that gain is counted. One that runs out of steps may have up to 50 meV left. The size correction (after Kumagai and Oba) uses a static permittivity of 8.8 to 9.0 by axis.", "Only the nearest neighbours are listed, so longer bonds may be left out.", "The remaining notes are on the crystal's structure and ground state.", "The measured crystal that matches it was made under high pressure, and may be only metastable at normal pressure.", "A real form can lie above another if it is made at high pressure or temperature. DFT can also misrank two forms, as r²SCAN puts rutile above anatase, and hcp Co above bcc.", "The gap in r²SCAN is typically 20 to 30% too narrow, by our tests."], "caution": "Some of these results are doubtful; see the notes after them.", "structure": {"cell": {"a": 7.013, "c": 6.441}, "sites": [["Zn", "8d", 0.3438, 0.25, 0.125], ["Si", "4a", 0, 0, 0], ["O", "16e", 0.0151, 0.693, 0.3921]], "relaxed_in": "r²SCAN", "starting_structure": "a measured one from the Crystallography Open Database"}, "values": {"host_band_gap_eV": 6.82, "stable_charges": [1, 0], "transition_levels": [{"charges": "+1/0", "above_valence_band_eV": 6.76, "below_conduction_band_eV": 0.06, "kind": "shallow donor"}]}, "ground_state": {"method": "r²SCAN", "program": "our DFT code", "energy_above_hull_meV_per_atom": 16, "magnetic_order": "none"}, "notes_on_the_results": {"notes": ["VASP then ran DD-RSH-CAM on three of the defect's structures and on the perfect cell, with the atoms held. Those are the states that were stable in r²SCAN or might become so, and the hybrid hasn't tested any other charge. The valence-band top is the perfect cell's highest level, moved by r²SCAN's step from its k-point to the true top, and the gap of 6.8 eV is DD-RSH-CAM's by our DFT code. DD-RSH-CAM's share of exact exchange falls from 100% at short range to 31% at long range, which is the inverse of the crystal's electronic permittivity, and is half way between at 0.3 Å.", "As the Fermi level rises through the gap, the defect's charge goes from +1 to 0. (+1/0) is shallow: no deeper state of its electron was found, and a hydrogen-like model with a calculated band mass of 0.36 free-electron masses binds it by roughly 0.061 eV. No negative state was found to be stable in the gap (though the crossing (+1/−1) lies only 0.31 eV inside the conduction band).", "Counting from the valence-band top, the study from r²SCAN's energies, in HSE06's gap of 4.7 eV, has (+1/0) shallow, about 0.061 eV from the conduction-band bottom by a hydrogen-like model.", "At a charge of +1, it has 4 O at 1.55 Å, where Si had 4 O at 1.64 Å.", "In DD-RSH-CAM some of the charge is in a band at a charge of 0, so that state is left out.", "At a charge of +1, DD-RSH-CAM leaves a force of 0.8 eV/Å, net of any in the perfect cell, on an atom, so that state might gain up to some tenths of an eV by relaxing.", "These further numbers aren't settled. A state at a charge of 0 isn't counted, since some of the charge is in a band. If it is counted, then by DD-RSH-CAM's own states, at +1, 0 and −1, (+1/0) lies 0.19 eV below the conduction-band bottom. The energy of so spread an electron depends on the cell. At its one k-point, the perfect crystal's lowest empty level lies 0.81 eV above the conduction-band bottom, and the electron gains up to 0.64 eV by exchange with itself.", "A shallow level's depth isn't the hybrid's own, since the model takes its mass and permittivity from the study in r²SCAN. In our tests on nine oxides of Zn, Cd or main-group metals, DD-RSH-CAM's gap was always wider than the measured one, by 0.7 eV on average. So this gap may be too wide, and levels may lie nearer one edge or both than is given.", "The remaining notes are on the crystal's structure and ground state.", "The crystal lies 16 meV per atom above another structure of this formula, a measured one (COD 9007627) in space group R-3."]}, "run_times": {"this_property": ["Our DFT code, r²SCAN DFPT permittivity and Born charges with their ground state (14 atoms, 4×4×4 k-mesh, further k-points of its own for the field's response): 10 s on 16 vCPUs (AMD EPYC).", "Our DFT code, RPA@r²SCAN dielectric matrix at one q-point with its ground state (14 atoms, 4 k-points, 661 empty bands, 150 eV screening cutoff): 16 s on 16 vCPUs (AMD EPYC).", "Our DFT code, DD-RSH-CAM single point (14 atoms, 32 k-points): 24 s on 16 vCPUs (AMD EPYC).", "Our DFT code, DD-RSH-CAM's screened stand-in single point with band energies (14 atoms, 32 k-points, bands at 1 k-point): 30 s on 16 vCPUs (AMD EPYC).", "Our DFT code, r²SCAN single point (14 atoms, 4×4×4 k-mesh): 8 s on 4 vCPUs (AMD EPYC).", "Our DFT code, HSE06 single point with band energies (14 atoms, 32 k-points, bands at 1 k-point): 18 s on 16 vCPUs (AMD EPYC).", "Our DFT code, r²SCAN single point with band energies (14 atoms, 5×5×5 k-mesh, bands at 4 k-points): 11 s on 4 vCPUs (AMD EPYC).", "Our DFT code, r²SCAN DFPT Γ-point phonons, permittivity and Born charges with their ground state (14 atoms, 4×4×4 k-mesh, further k-points of its own for the field's response): 22 s on 16 vCPUs (AMD EPYC).", "pydefect, finite-size charge corrections, 10 runs: 2 to 3 s each on 4 vCPUs (Intel Xeon), summing to 24 s.", "Its runs, timed or not, include those on the perfect crystal, and the semilocal search for the defect's structures."]}}